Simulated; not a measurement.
{"formula": "BaBAsO5", "space_group": "P3_121", "property": "Seebeck coefficient against doping and temperature", "of": {"carriers": "electrons"}, "method": {"name": "Boltzmann equation at a constant relaxation time, on r²SCAN's bands with spin–orbit coupling", "program": "The DFT code and BoltzTraP2 26.3.1"}, "notes": ["BoltzTraP2 interpolated the bands from 80 k-points that symmetry leaves distinct, and misses further points near the edges by about 1 meV.", "Each mass is that of one parabolic band with as many electrons and the same conductivity or Seebeck coefficient.", "The values without an axis are for grains of all orientations side by side.", "While one sign of carrier conducts, the coefficient depends on how the relaxation time changes with energy, and not on its length. The second set of values has scattering in proportion to the density of states, which in doped crystals missed measurements by more, nearly always falling short, and sometimes had the wrong sign.", "The highest power factor is sought among the dopings of 10¹⁷ to 10²¹ per cm³ that give the coefficient the carriers' own sign, and leave the Fermi level within 0.5 eV of the gap.", "Doping only moves the Fermi level in the static crystal's bands, which is crude at 10²¹ per cm³. Phonon drag and polarons are left out, and whether the crystal can be so doped or so heated isn't calculated.", "The remaining notes are on the crystal's structure and ground state.", "The gap in r²SCAN is typically 20 to 30% too narrow, by our tests."], "caution": "Some of these results are doubtful; see the notes after them.", "structure": {"cell": {"a": 7.32, "c": 7.122}, "sites": [["Ba", "3a", 0.3905, 0, "1/3"], ["B", "3a", 0.9037, 0, "1/3"], ["As", "3b", 0.3951, 0, "5/6"], ["O", "3b", 0.9715, 0, "5/6"], ["O", "6c", 0.1438, 0.3225, 0.023], ["O", "6c", 0.1508, 0.5845, 0.3151]], "relaxed_in": "r²SCAN", "starting_structure": "a measured one from the Crystallography Open Database"}, "values": {"net_doping_per_cm3": [1e+18, 1e+19, 1e+20, 1e+21], "seebeck_coefficient_microvolt_per_K": {"300 K": [-414, -222, -74, null], "600 K": [-505, -309, -133, null], "900 K": [-559, -362, -177, null]}, "seebeck_coefficient_with_scattering_by_density_of_states_microvolt_per_K": {"300 K": [-362, -177, -46, null], "600 K": [-453, -258, -90, null], "900 K": [-504, -308, -127, null]}, "seebeck_coefficient_by_axis_microvolt_per_K": {"a": {"300 K": [-414, -222, -74, null], "600 K": [-505, -309, -133, null], "900 K": [-559, -362, -177, null]}, "c": {"300 K": [-414, -222, -74, null], "600 K": [-504, -309, -132, null], "900 K": [-559, -362, -177, null]}}, "conductivity_over_relaxation_time_1e18_per_ohm_m_s": {"300 K": [0.051, 0.51, 4.8, null], "600 K": [0.049, 0.48, 4.6, null], "900 K": [0.046, 0.46, 4.4, null]}, "conductivity_over_relaxation_time_by_axis_1e18_per_ohm_m_s": {"a": {"300 K": [0.055, 0.55, 5.1, null], "600 K": [0.052, 0.52, 5.0, null], "900 K": [0.05, 0.49, 4.8, null]}, "c": {"300 K": [0.043, 0.43, 4.0, null], "600 K": [0.041, 0.41, 3.9, null], "900 K": [0.039, 0.39, 3.7, null]}}, "fermi_level_above_the_conduction_band_bottom_eV": {"300 K": [-0.06, 0.01, 0.14, null], "600 K": [-0.17, -0.05, 0.12, null], "900 K": [-0.31, -0.13, 0.09, null]}, "conductivity_mass_in_electron_masses": {"300 K": [0.55, 0.56, 0.59, null], "600 K": [0.58, 0.58, 0.61, null], "900 K": [0.61, 0.61, 0.64, null]}, "seebeck_mass_in_electron_masses": {"300 K": [0.54, 0.54, 0.55, null], "600 K": [0.55, 0.55, 0.56, null], "900 K": [0.56, 0.56, 0.56, null]}, "highest_power_factor_over_relaxation_time_1e10_W_per_m_K2_s": {"300 K": 3.0, "600 K": 8.1, "900 K": 14}, "doping_at_that_power_factor_per_cm3": {"300 K": 4e+19, "600 K": 1e+20, "900 K": 2e+20}, "seebeck_coefficient_at_that_power_factor_microvolt_per_K": {"300 K": -131, "600 K": -136, "900 K": -140}, "gap_of_these_bands_eV": 4.58}, "ground_state": {"method": "r²SCAN", "program": "dft", "energy_above_hull_meV_per_atom": 0, "magnetic_order": "none"}, "notes_on_the_results": {"notes": ["The bands have a gap of 4.58 eV, against a gap of 4.58 eV without spin–orbit coupling.", "Within 0.3 eV of their bottom, the conduction bands have minima at Γ (one valley).", "A null Seebeck coefficient at one doping is where the Fermi level would lie over 0.5 eV beyond the gap, which wasn't calculated.", "The remaining notes are on the crystal's structure and ground state.", "The crystal's relaxation began in space group P3_1 with 24 atoms in the primitive cell, and ended within 0.03 Å of the higher symmetry of space group P3_121."], "on_the_method": {"known_error": "In our only tests with gaps over 1 eV in r²SCAN, on three oxides and TiCoSb, whose gaps reach 2.2 eV, it fell short of all 14 measured coefficients, typically by a third."}}, "run_times": {"this_property": ["r²SCAN+SOC single point with band energies, 2 runs (24 atoms, 4×4×4 k-mesh): 63 s (bands at 28 k-points) and 3.4 min (bands at 84 k-points) on 16 vCPUs (AMD EPYC).", "BoltzTraP2, band interpolation and Boltzmann transport (24 atoms, 22 bands, 80 irreducible k-points): 5 s on 4 vCPUs (Intel Xeon).", "BoltzTraP2, band interpolation and search for valleys (24 atoms, 22 bands, 80 irreducible k-points): 2 s on 4 vCPUs (Intel Xeon).", "Together these used 71 vCPU-minutes."]}}